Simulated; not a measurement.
{"film": "amorphous InGaZnO₄ (cooled at 270 K/ps)", "defect": "one added H", "method": "Plane-wave PAW DFT in VASP 6.6.1, with the potentials In_d, Ga_d_GW, Zn, O and H, at 450 eV, in a periodic amorphous cell of about 72 metal atoms, made self-consistent at the one k-point (¼, ¼, ¼). Each run begins with a rough one in PBEsol, which in a charged cell gives a BRMIX warning, as it starts from neutral atoms. Every run is a single point at a structure that r²SCAN relaxed in our DFT code, in a cell that a learned potential had quenched. A defect's structure is a minimum from a search about one site. It needn't be the lowest there, nor its charge the stable one. The cell has one defect for about 100 O, and a uniform background cancels any charge. Its O are matched to the perfect film's by the least movement, which also names any vacant site, and a distance from the defect is from the nearest of that site and its H. r²SCAN and LAK are meta-GGAs, and HSE06 is a screened hybrid. A shift is a core electron's binding energy, as XPS sees it, less its element's mean in the perfect cell. An initial-state shift has no hole, and is that of the depth of r²SCAN's 1s level, for the metals too. A shift with the hole comes from the cost in total energy of taking an electron from one atom's O 1s, In 3d, Ga 2p or Zn 2p shell and out of the cell, while the valence electrons relax, without spin, and the atoms and the other core electrons are held. That cost less the 1s level's depth is set against its mean over eight O, or two atoms of that metal, drawn at random from the perfect cell, and the difference is added to the initial-state shift. A defect's cell is aligned with the perfect one on the levels of the half of the atoms that lie furthest from the defect. The atoms described are any hydroxyl's O, the nearest metal to any H on metal and, where electrons are trapped, the nearby metal or pair of metals whose spheres gain most s electrons in r²SCAN. Beside an H, those must also match the metals that hold the electrons in our DFT code. If that leaves no O or no metal, the most changed one is added, which is that within 4 Å whose 1s level the defect moves most, up or down. In, Ga and Zn count as bonded to O within 2.65, 2.35 and 2.5 Å, and to H within 2.45, 2.2 and 2.25, and H to O within 1.3.", "film's_making": "The film is modelled by 8 cubic, periodic and stoichiometric cells of 168 atoms, with no surface and no hydrogen of their own. A learned potential cooled each from a melt, at 270 K/ps from 1,900 to 700 K, at no pressure. r²SCAN relaxed the cells to zero pressure, though a cube keeps a shear stress of about 1 GPa, and aged them: it put a vacancy (neutral, and +2) or a proton at each O, or a hydride beside each metal atom, relaxed, undid that and relaxed again, and kept any form that was over 0.04 eV lower with no O–O or metal–metal bond. A wider search can still find lower ones. A sputtered or ALD film isn't made so, and its structure may differ.", "known_errors": "An initial-state shift can have the wrong sign beside a defect: in our first 450 or so defects, r²SCAN's hole added 0.4 to 1.0 eV at a hydroxyl, and took 0.3 to 1.0 eV from a metal with trapped electrons, 0.2 ± 0.1 from a hydride's metal and 0.1 ± 0.2 from an O beside a vacancy. Beside a charged defect that was alone, with no free carriers, the shifts would be roughly 0.2 eV higher for each positive charge and lower for each negative one, which can be 100% of them, and that isn't added. The few drawn atoms leave the zero of the shifts with a hole unsure by about 0.04 eV, or 8% of a shift of 0.5 eV. In five defects' cells, a cutoff of 600 eV or four k-points moved r²SCAN's shifts by at most 0.01 eV, or 2% of their mean size. Between gases, such shifts were within about 5% of those of PySCF with all electrons, though each metal had only two or three gases. No larger cell was tried, and no second code has repeated a film.", "lab_check": "Against hydroxyls' measured O 1s shifts in eight crystalline hydroxides and oxyhydroxides, r²SCAN's were 14% (0.16 eV) off on average, mostly too small, which passes our bar of 25%. LAK's and HSE06's were 12% off. In amorphous InGaZnO₄, ZnGa₂O₄ and ZnAl₂O₄, seven separations of O 1s from a metal's line, less the same in that metal's own oxide, were 92% (0.23 eV) off in r²SCAN, which misses that bar, though the sources themselves scatter by 0.1 to 0.3 eV. The shifts of metal–metal bonds in GaSe and InSe had the right sign and were 33% too small, but are too few for a test. No shift at a vacancy or a hydride was checked.", "series": "XPS shifts: added H atoms in amorphous InGaZnO₄ (cooled at 270 K/ps)", "cell": {"name": "cell 4, site 136", "atoms_with_no_defect": "In24 Ga24 Zn24 O96", "side_Å": 12.87, "film's_density_g/cm³": 5.75}, "charge": "−1", "hydrogen_is": "H on metal", "atoms_within_4_Å_of_the_defect_or_described_below,_by_their_numbers_in_this_cell,_xyz_in_Å": "H 168: 0.00 0.00 0.00; Ga 46: -0.21 1.49 0.20; O 147: 0.99 -1.83 -0.75; Zn 55: -0.81 -2.25 -0.86; O 139: 0.76 -1.30 2.09; In 22: -1.34 -1.07 2.00; O 146: -2.67 -0.11 0.67; Zn 59: 2.37 -1.40 0.77; O 120: 1.27 2.63 -0.16; O 104: -1.14 2.52 -1.06; O 81: -1.00 2.19 1.74; O 78: 2.96 0.58 0.63; O 156: 1.72 1.01 -2.39; O 136: -2.00 -1.33 -2.13; O 164: -1.37 -2.79 0.92; In 19: 1.77 -1.14 -2.55; Ga 34: 2.82 1.56 -0.97; Ga 28: -3.30 -0.44 -1.04; Zn 49: -3.02 1.33 2.05; O 161: 1.60 1.28 3.38", "about_this_form": ["The perfect film here is a lower form of the cell, to which the search for this defect led, though the drawn atoms are the first form's.", "This form came from a search for H on metal, which usually isn't the lowest at this charge: in r²SCAN a hydroxyl beside a metal–metal bond is often lower."], "atoms": [{"line": "O 1s of atom 147", "is": "the most changed O within 4 Å", "neighbours_(and_how_many_O_each_metal_has)": "Zn at 1.85 Å (4 O), Ga at 2.05 Å (6 O), In at 2.07 Å (6 O), Zn at 2.10 Å (6 O); H at 2.22 Å", "from_the_defect_Å": 2.22, "in_the_perfect_film": "Ga at 1.86 Å (4 O), Zn at 1.96 Å (4 O), In at 2.20 Å (6 O)", "moved_from_there_Å": 1.5, "initial-state_shift_in_r²SCAN_eV": -0.55, "of_which_the_change_from_the_perfect_film_eV": -0.72, "shift_with_the_hole_eV": {"r²SCAN": -0.54, "LAK": -0.6, "HSE06": -0.56}}, {"line": "Ga 2p of atom 46", "is": "the nearest metal to an H on metal", "neighbours": "O at 1.87, 1.88 and 1.91 Å; H at 1.52 Å; nearest metal Ga at 2.89 Å", "from_the_defect_Å": 1.52, "in_the_perfect_film": "O at 1.83, 1.86, 1.89 and 1.91 Å; nearest metal Ga at 2.91 Å", "moved_from_there_Å": 0.41, "initial-state_shift_in_r²SCAN_eV": 0.01, "of_which_the_change_from_the_perfect_film_eV": -0.08, "shift_with_the_hole_eV": {"r²SCAN": -0.15, "LAK": -0.15, "HSE06": -0.2}}], "other_atoms_within_4_Å": {"columns": "the atom (and its neighbours), its distance from the defect in Å, its initial-state shift in r²SCAN, and the change in that from the perfect film, in eV", "rows": ["Zn 55 (4 O) 2.54 -0.56 -0.64", "O 139 (In3Zn) 2.57 -0.33 -0.02", "In 22 (5 O, was 6 O) 2.64 0.03 0.07", "O 146 (InGaZn) 2.75 -0.24 0.10", "Zn 59 (6 O, was 4 O) 2.86 -0.55 -0.31", "O 120 (InGa3) 2.93 0.00 0.01", "O 104 (InGa3) 2.96 0.20 -0.25", "O 81 (In2GaZn, was In2Ga) 2.97 0.01 0.29", "O 78 (Ga2Zn) 3.09 0.10 0.08", "O 156 (InGa2) 3.12 0.13 0.21", "O 136 (InGaZn2) 3.21 0.33 0.12", "O 164 (In2Zn2) 3.24 -0.59 -0.05", "In 19 (6 O) 3.31 -0.13 -0.14", "Ga 34 (5 O) 3.36 0.00 0.10", "Ga 28 (4 O) 3.48 -0.34 0.10", "Zn 49 (5 O) 3.88 -0.35 -0.16", "O 161 (In2Ga2) 3.95 0.20 0.10"]}, "initial-state_shifts_in_r²SCAN_of_the_cell's_96_O": {"mean_change_from_the_perfect_film_of_the_11_within_4_Å_eV": -0.01, "greatest_eV": {"here": 0.69, "at_the_same_sites_in_the_perfect_film": 0.65}, "number_over_+0.8_eV": {"here": 0, "at_the_same_sites_in_the_perfect_film": 0}}, "rough_addition_to_the_shifts_beside_the_defect_if_it_were_alone,_with_no_background_or_free_carriers,_as_a_point_charge_in_the_film's_calculated_static_permittivity_eV": -0.21, "mean_seconds_for_one_hole_on_16_vCPUs,_with_the_last_two_starting_from_r²SCAN's_orbitals": {"the start in PBEsol": 202, "r²SCAN": 365, "LAK": 398, "HSE06": 2139}, "run_times": ["r²SCAN ground state, with core levels and field gradients, in VASP, 2 runs (168 to 169 atoms): 625 to 1,023 s each on 16 vCPUs (AMD EPYC).", "single points with a core hole in r²SCAN, then LAK, then HSE06, in VASP, 2 runs (169 atoms): 2,576 to 3,637 s each on 16 vCPUs (Intel Xeon).", "LAK ground state, with core levels and field gradients, in VASP (169 atoms): 650 s on 16 vCPUs (AMD EPYC).", "HSE06 ground state, with core levels and field gradients, in VASP (169 atoms): 4,434 s on 16 vCPUs (AMD EPYC)."]}